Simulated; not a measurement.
{"material": "P4₁2₁2 Ti₅Si₄(100) on Pnnm PtGe₂(101)", "family": "joints between two conductors", "design": {"substrate": "PtGe2", "film": "Ti5Si4", "fit": 1}, "method": "One abrupt interface between two stoichiometric slabs in vacuum, at 0 K, with the film strained to the substrate. Indices are on the axes of each space group's standard setting. Each crystal was relaxed beforehand in r²SCAN+rVV10 in VASP. The learned potential PET-MAD ranked its faces and endings, and with D3 chose the arrangement, and but for magnetic metals and some other magnets set the film's thinning and inner displacements and each slab's far face, which DFT holds as they are. r²SCAN+rVV10 in our DFT code (PAW, 480 eV, dipole correction) relaxed up to 6 Å on each side of the interface, and the same atoms of each slab alone, for up to three pairs of endings. The values are those of the pair with the highest work of separation less the cost of its two cuts, which is the potential's less what the bare slabs gain in DFT.", "check_against_measurements": {"summary": "The works were compared with published values for 30 pairs. The 6 pairs of solid elements, whose values rest on estimated surface energies, were 0.27 J/m² off (root mean square), but the 24 of a metal on a carbide, nitride or boride, mostly measured as liquid drops and then raised by 28% (the median by which the solid metals' calculated surface energies exceed their liquids' measured surface tensions), were 1.3 J/m² too high on average, and their differences hardly beat predicting none (1.15 against 1.26 J/m²). The work functions of 41 faces, nearly all of elements, were 0.31 eV off, and 0.11 eV too low on average. Works between other compounds, and the distance, are unchecked. About a fifth of the library was added after this comparison: most of its magnets, ordered alloys and semimetals, every crystal of over 24 atoms, and those with Pr, Nd or a noble gas.", "properties": {"work of separation": {"bar": "missed, with an error in a change of 1.18 J/m², against a bar of 0.45 and 1.44 for predicting no change", "least_change_taken_as_resolved": "1.45 J/m²"}, "contact potential": {"bar": "missed, with an error in a change of 0.41 eV, against a bar of 0.30 and 0.82 for predicting no change", "least_change_taken_as_resolved": "0.45 eV"}}}, "warnings": ["Only those faces of Ti₅Si₄ that have small cells were tried, so it may have one of lower energy.", "Nothing tests how far the two crystals would react in time, or whether this interface could be grown. Other faces, endings or oxygen contents can give very different values."], "substrate": {"formula": "PtGe2", "space_group": "Pnnm", "lattice_lengths_A": [5.759, 6.216, 2.939], "face": "(101)", "cells_in_the_ending": 1, "outer_planes_before_relaxing": "Ge₂, Pt₂ at 0.4 Å, Ge₂ at 0.9 Å, Ge₂ at 2.6 Å", "on_the_relaxed_bare_face": "each element's outermost atom lies at a depth of 0.0 Å for Pt and 0.0 Å for Ge", "bare_work_function_eV": 4.55}, "film": {"formula": "Ti5Si4", "space_group": "P4_12_12", "lattice_lengths_A": [6.679, 6.679, 12.144], "face": "(100)", "cells_in_the_ending": 1, "outer_planes_before_relaxing": "Ti₂Si, Ti₂Si at 0.4 Å, Ti₃Si at 1.3 Å, Si₂ at 1.7 Å", "on_the_relaxed_bare_face": "each element's outermost atom lies at a depth of 0.0 Å for Si and 0.3 Å for Ti", "note": "The lattice lengths are the unstrained crystal's, and the bare levels the strained film's.", "bare_work_function_eV": 3.85}, "fit": "1 cell of Ti₅Si₄(100) on 2 of PtGe₂(101), with [010] along [10-1], in 80.4 Å² and 132 atoms; the film is strained by +2.4% and −3.2% in the plane and +0.6% along its normal", "values": {"work_of_separation_J_per_m2": 3.31, "shortest_distance_across_A": 2.39, "contact_potential_eV": -0.7}, "standard_errors": {}, "definitions": {"work_of_separation_J_per_m2": "The energy to part the interface into two relaxed slabs, with the film still strained.", "shortest_distance_across_A": "The shortest distance between an atom of the substrate and one of the film.", "contact_potential_eV": "The film's work function less the substrate's, on the bare faces that join."}, "search": ["the learned potential PET-MAD, with D3's dispersion, relaxed 48 placings of 3 pairs of endings, and has a work of separation of 3.41 J/m² for this one", "PtGe₂ ends, before relaxing and in one cell of its face, in Ge₂, Pt₂ at 0.4 Å, Ge₂ at 0.9 Å, Ge₂ at 2.6 Å", "Ti₅Si₄ ends, before relaxing and in one cell of its face, in Ti₂Si, Ti₂Si at 0.4 Å, Ti₃Si at 1.3 Å, Si₂ at 1.7 Å", "Ti₅Si₄ is chiral, and the search may have laid it in either hand"], "other_endings": ["in the same DFT with Ti₅Si₄ ending in Ti₃Si, Si₂ at 0.4 Å, TiSi₂ at 1.1 Å, Ti₂Si at 1.4 Å, which ranks 0.55 J/m² behind: contact potential −0.76 eV and work of separation 2.75 J/m², with a bare work function of 3.79 eV for Ti₅Si₄ and Si–Pt nearest across (its joined cell's furthest atom, of Si, moved 0.56 Å; less sure, for a rearranged bare slab)", "in the same DFT with Ti₅Si₄ ending in Si, Ti₂ at 0.3 Å, Ti₃Si at 1.3 Å, Si₂ at 1.7 Å (the cut goes through a plane of Ti₄Si, and leaves it partly filled, with Ti₂), which ranks 0.69 J/m² behind: contact potential −0.26 eV and work of separation 2.46 J/m², with a bare work function of 4.28 eV for Ti₅Si₄ and Si–Pt nearest across (its joined cell's furthest atom, of Ge, moved 1.51 Å; less sure, for a rearranged joined cell and a rearranged bare slab)"], "bonding": "shortest distance across 2.39 Å (Si–Ge, the film's atom first); contacts within 1.17 times their covalent radii and 0.7 Å of both atoms' shortest: Si–Ge 6.2 per nm² at 2.39–2.68 Å, Ti–Ge 21.2 per nm² at 2.51–3.27 Å, Si–Pt 3.7 per nm² at 2.53–2.80 Å, Ti–Pt 13.7 per nm² at 2.70–3.28 Å", "structure": {"cell_A": [[0.0, 6.465, 0.0], [-12.432, 0.0, 0.0], [0.0, 0.0, 38.4]], "symbols": "Ge Ge Pt Pt Ge Ge Ge Ge Pt Pt Ge Ge Ge Ge Pt Pt Ge Ge Ge Ge Pt Pt Ge Ge Ge Ge Pt Pt Ge Ge Ge Ge Pt Pt Ge Ge Ge Ge Pt Pt Ge Ge Ge Ge Pt Pt Ge Ge Ge Ge Pt Pt Ge Ge Ge Ge Pt Pt Ge Ge Si Ti Ti Ti Si Si Si Si Ti Ti Ti Si Si Ti Ti Ti Ti Si Si Ti Ti Ti Si Si Si Si Ti Ti Ti Si Si Ti Ti Ti Ti Si Si Ti Ti Ti Si Si Si Si Ti Ti Ti Si Si Ti Ti Ti Ti Si Si Ti Ti Ti Si Si Si Si Ti Ti Ti Si Si Ti Ti Ti Ti Si", "substrate_atoms": 60, "positions_from_the_learned_potential_A": [[-3.92, 4.62, 6.64], [-5.39, 1.39, 6.65], [-6.15, 5.57, 7.0], [-3.15, 2.34, 7.0], [-2.25, 0.02, 7.12], [-0.84, 3.25, 7.12], [-3.91, 3.18, 9.18], [-5.41, 6.41, 9.18], [-6.23, 4.03, 9.52], [-3.09, 0.8, 9.52], [-2.29, 4.93, 9.91], [-0.81, 1.7, 9.91], [-3.9, 1.82, 11.7], [-5.43, 5.05, 11.7], [-6.22, 2.67, 12.14], [-3.11, 5.9, 12.14], [-2.32, 3.53, 12.58], [-0.79, 0.29, 12.58], [-3.86, 0.49, 14.3], [-5.45, 3.67, 14.32], [-6.21, 1.31, 14.7], [-3.12, 4.59, 14.65], [-2.31, 2.17, 15.32], [-0.79, 5.39, 15.31], [-3.91, 4.48, 16.87], [-5.37, 1.16, 16.99], [-6.09, 5.3, 17.74], [-3.21, 2.17, 17.71], [-2.44, 6.35, 18.2], [-1.26, 3.44, 18.43], [-10.13, 4.62, 6.64], [-11.6, 1.39, 6.65], [-12.37, 5.57, 7.0], [-9.37, 2.34, 7.0], [-8.46, 0.02, 7.12], [-7.05, 3.25, 7.12], [-10.13, 3.18, 9.18], [-11.62, 6.41, 9.18], [-0.01, 4.03, 9.52], [-9.31, 0.8, 9.52], [-8.51, 4.93, 9.91], [-7.03, 1.7, 9.91], [-10.11, 1.82, 11.7], [-11.64, 5.05, 11.7], [0.0, 2.67, 12.14], [-9.32, 5.9, 12.14], [-8.53, 3.53, 12.58], [-7.0, 0.29, 12.58], [-10.11, 0.4, 14.35], [-11.66, 3.69, 14.34], [-12.43, 1.33, 14.75], [-9.35, 4.52, 14.8], [-8.56, 2.14, 15.31], [-7.02, 5.39, 15.31], [-10.14, 4.52, 17.22], [-11.56, 1.37, 17.03], [-12.42, 5.48, 17.72], [-9.35, 2.19, 17.85], [-8.32, 6.31, 17.85], [-7.01, 2.92, 17.75], [-1.49, 4.25, 31.76], [-7.2, 5.24, 31.74], [-8.39, 2.32, 31.3], [-2.52, 0.07, 31.54], [-3.16, 2.65, 31.42], [-9.64, 4.79, 31.28], [-10.83, 1.05, 30.8], [-4.8, 5.56, 30.82], [-5.66, 3.22, 30.59], [-12.24, 5.39, 30.25], [-0.77, 2.15, 30.51], [-6.58, 0.75, 30.36], [-7.9, 4.18, 29.63], [-4.05, 1.2, 29.53], [-2.89, 4.43, 29.33], [-9.06, 6.46, 29.22], [-10.27, 3.13, 29.42], [-1.68, 0.29, 29.12], [-0.31, 3.47, 28.48], [-7.09, 2.19, 28.4], [-5.96, 5.39, 28.34], [-11.78, 1.05, 28.24], [-11.0, 5.08, 28.01], [-4.65, 3.06, 28.04], [-3.41, 6.36, 27.46], [-9.47, 1.91, 27.38], [-8.67, 4.31, 27.16], [-2.06, 2.18, 27.08], [-0.97, 5.43, 27.08], [-7.73, 0.28, 26.96], [-6.35, 3.47, 26.36], [-10.22, 6.37, 26.09], [-11.38, 3.19, 26.08], [-5.17, 1.16, 26.04], [-3.98, 4.45, 26.03], [-0.15, 0.88, 25.75], [-1.52, 4.09, 25.11], [-7.17, 5.39, 25.04], [-8.27, 2.19, 25.02], [-2.46, 0.05, 24.91], [-3.26, 2.46, 24.72], [-9.61, 4.48, 24.67], [-10.85, 1.26, 24.09], [-4.79, 5.72, 24.1], [-5.59, 3.3, 23.87], [-12.17, 5.41, 23.75], [-0.88, 2.14, 23.72], [-6.52, 0.88, 23.65], [-7.91, 4.12, 22.98], [-4.04, 1.21, 22.77], [-2.87, 4.39, 22.78], [-9.1, 6.42, 22.65], [-10.24, 3.13, 22.64], [-1.68, 0.2, 22.42], [-0.27, 3.51, 21.82], [-7.08, 2.21, 21.65], [-5.96, 5.44, 21.81], [-11.79, 1.06, 21.56], [-10.98, 5.11, 21.33], [-4.61, 3.14, 21.41], [-3.49, 6.24, 20.86], [-9.43, 1.85, 20.64], [-8.69, 4.28, 20.28], [-2.17, 2.16, 20.64], [-1.03, 5.36, 20.35], [-7.7, 0.18, 20.29], [-6.19, 3.81, 19.82], [-10.43, 6.4, 19.31], [-11.36, 3.21, 19.53], [-5.17, 1.28, 19.62], [-3.76, 4.32, 19.37], [-0.33, 1.05, 19.2]], "relaxed_positions_A": [[-3.92, 4.62, 6.64], [-5.39, 1.39, 6.65], [-6.15, 5.57, 7.0], [-3.15, 2.34, 7.0], [-2.25, 0.02, 7.12], [-0.84, 3.25, 7.12], [-3.91, 3.18, 9.18], [-5.41, 6.41, 9.18], [-6.23, 4.03, 9.52], [-3.09, 0.8, 9.52], [-2.29, 4.93, 9.91], [-0.81, 1.7, 9.91], [-3.9, 1.82, 11.7], [-5.43, 5.05, 11.7], [-6.22, 2.67, 12.14], [-3.11, 5.9, 12.14], [-2.32, 3.53, 12.58], [-0.79, 0.29, 12.58], [-3.84, 0.5, 14.32], [-5.45, 3.66, 14.32], [-6.22, 1.3, 14.7], [-3.12, 4.59, 14.64], [-2.3, 2.19, 15.33], [-0.8, 5.38, 15.32], [-3.93, 4.56, 16.85], [-5.35, 1.21, 16.97], [-6.11, 5.35, 17.75], [-3.22, 2.24, 17.73], [-2.46, 6.43, 18.27], [-1.25, 3.47, 18.42], [-10.13, 4.62, 6.64], [-11.6, 1.39, 6.65], [-12.37, 5.57, 7.0], [-9.37, 2.34, 7.0], [-8.46, 0.02, 7.12], [-7.05, 3.25, 7.12], [-10.13, 3.18, 9.18], [-11.62, 6.41, 9.18], [-0.01, 4.03, 9.52], [-9.31, 0.8, 9.52], [-8.51, 4.93, 9.91], [-7.03, 1.7, 9.91], [-10.11, 1.82, 11.7], [-11.64, 5.05, 11.7], [0.0, 2.67, 12.14], [-9.32, 5.9, 12.14], [-8.53, 3.53, 12.58], [-7.0, 0.29, 12.58], [-10.12, 0.39, 14.34], [-11.68, 3.69, 14.34], [-12.43, 1.32, 14.73], [-9.35, 4.51, 14.78], [-8.57, 2.14, 15.3], [-7.03, 5.39, 15.29], [-10.15, 4.55, 17.22], [-11.56, 1.44, 17.01], [-12.42, 5.52, 17.71], [-9.33, 2.21, 17.82], [-8.33, 6.32, 17.85], [-7.01, 2.94, 17.8], [-1.48, 4.27, 31.78], [-7.19, 5.26, 31.76], [-8.38, 2.35, 31.33], [-2.51, 0.09, 31.56], [-3.16, 2.68, 31.44], [-9.63, 4.81, 31.3], [-10.82, 1.07, 30.82], [-4.79, 5.58, 30.84], [-5.66, 3.24, 30.61], [-12.23, 5.41, 30.27], [-0.76, 2.18, 30.54], [-6.58, 0.77, 30.39], [-7.89, 4.2, 29.66], [-4.05, 1.22, 29.56], [-2.88, 4.45, 29.36], [-9.05, 6.48, 29.25], [-10.26, 3.15, 29.45], [-1.67, 0.31, 29.14], [-0.3, 3.49, 28.5], [-7.08, 2.21, 28.43], [-5.95, 5.41, 28.36], [-11.78, 1.07, 28.26], [-11.0, 5.1, 28.03], [-4.64, 3.08, 28.06], [-3.4, 6.38, 27.48], [-9.46, 1.93, 27.41], [-8.66, 4.33, 27.18], [-2.05, 2.2, 27.11], [-0.96, 5.45, 27.1], [-7.72, 0.3, 26.98], [-6.34, 3.49, 26.39], [-10.21, 6.39, 26.11], [-11.37, 3.21, 26.11], [-5.16, 1.18, 26.06], [-3.97, 4.47, 26.05], [-0.14, 0.9, 25.78], [-1.52, 4.11, 25.13], [-7.16, 5.41, 25.06], [-8.26, 2.21, 25.05], [-2.45, 0.07, 24.93], [-3.25, 2.48, 24.74], [-9.6, 4.5, 24.69], [-10.85, 1.28, 24.11], [-4.78, 5.74, 24.12], [-5.57, 3.31, 23.89], [-12.16, 5.42, 23.74], [-0.88, 2.16, 23.74], [-6.52, 0.9, 23.65], [-7.9, 4.13, 23.01], [-4.02, 1.24, 22.78], [-2.86, 4.4, 22.79], [-9.09, 6.44, 22.67], [-10.23, 3.15, 22.64], [-1.66, 0.22, 22.43], [-0.26, 3.52, 21.82], [-7.06, 2.23, 21.63], [-5.96, 5.46, 21.83], [-11.78, 1.08, 21.57], [-10.97, 5.13, 21.33], [-4.6, 3.16, 21.41], [-3.47, 6.26, 20.88], [-9.42, 1.88, 20.61], [-8.69, 4.32, 20.25], [-2.16, 2.18, 20.65], [-1.01, 5.38, 20.34], [-7.7, 0.19, 20.32], [-6.17, 3.87, 19.83], [-10.43, 6.43, 19.3], [-11.37, 3.24, 19.51], [-5.12, 1.34, 19.59], [-3.75, 4.36, 19.35], [-0.32, 1.08, 19.19]], "largest_force_eV_per_A": 0.019}, "notes_on_the_results": {"warnings": ["Alone, the slab of PtGe₂ has rearranged, moving an atom of Ge by 1.6 Å, much as in the joined cell. Its bare levels are that slab's, and the work is measured against it."]}, "run_times": ["structure search with the learned potential PET-MAD and D3 (132 atoms): 398 s on 16 vCPUs (AMD EPYC).", "r²SCAN+rVV10 relaxation of a slab in our DFT code, 7 runs (60 to 132 atoms): 107 to 770 s each on 16 vCPUs (Intel Xeon).", "r²SCAN+rVV10 single point of a slab in our DFT code, 3 runs (132 atoms): 202 to 306 s each on 60 vCPUs (Intel Xeon).", "r²SCAN+rVV10 single point of a slab in our DFT code, 4 runs (60 to 72 atoms): 107 to 212 s each on 16 vCPUs (Intel Xeon)."]}